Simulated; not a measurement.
{"formula": "K2SrCeF8", "space_group": "I-4m2", "property": "relaxed structure and formation energy", "method": {"name": "r²SCAN", "program": "dft", "known_error": "On oxides and halides in our tests, it missed measured formation enthalpies by 0.07 eV per atom and volumes by 1% on average. Its competing phases and elements may have used any of our builds. Put on one zero, their energies agreed within 0.13 meV per atom in nine of ten, but about one magnetic run in fifty ended in another state."}, "notes": ["A learned potential took the relaxation's first steps, and DFT finished it. No distortion of lower symmetry was looked for, except any that an order of spins or orbitals brings, so the crystal may be unstable against one.", "The hull is built from a list of measured and predicted phases of these elements, in the same method. Most of those were relaxed by a learned potential and then loosely by DFT, which in a few left the potential's cell as it was.", "A label such as K1 counts that element's sites, in the structure's order.", "The formation energy is relative to bcc K, fcc Sr (ferromagnetic in r²SCAN, unlike the real metal; the moments lower that metal by about 8 meV per Sr atom), fcc Ce and F₂ molecules.", "Our list of phases has no other structure of this formula, so none was compared.", "The gap of a halide in r²SCAN is typically 25 to 35% too narrow, by our tests."], "structure": {"cell": {"a": 5.901, "c": 11.299}, "sites": [["K", "2a", 0, 0, 0], ["K", "2c", 0, 0.5, 0.25], ["Sr", "2b", 0, 0, 0.5], ["Ce", "2d", 0, 0.5, 0.75], ["F", "16j", 0.2148, 0.2692, 0.6324]], "relaxed_in": "r²SCAN", "before_relaxation": {"source": "a calculated one from the Alexandria database", "space_group": "I-4m2", "cell": {"a": 5.986, "c": 11.405}, "sites": [["K", "2a", 0, 0, 0], ["K", "2c", 0, 0.5, 0.25], ["Sr", "2b", 0, 0, 0.5], ["Ce", "2d", 0, 0.5, 0.75], ["F", "16j", 0.2134, 0.27, 0.6326]]}}, "values": {"formation_energy_eV_per_atom": -3.789, "energy_above_hull_meV_per_atom": 7, "cohesive_energy_eV_per_atom": 5.0, "band_gap_eV": 3.02, "gap_is_direct": false, "least_direct_gap_eV": 3.05, "density_g_per_cm3": 3.87, "volume_Å3_per_atom": 16.39, "magnetic_order": "none", "dimensions_of_bonding": 3, "is_polar": false, "nearest_neighbours_Å": {"Ce–F": 2.29, "Sr–F": 2.52, "K–F": 2.63}, "neighbours": {"K1": "8 F at 2.63 Å [KF₈ cube]", "K2": "8 F at 2.67 Å [KF₈ cube]", "Sr": "8 F at 2.52 Å [SrF₈ cube]", "Ce": "8 F at 2.29 Å [CeF₈ cube]", "F": "1 Ce at 2.29 Å, 1 Sr at 2.52 Å and 2 K at 2.63 and 2.67 Å"}, "lowest_mixture_of_other_formulas": [{"formula": "K2CeF6", "space_group": "P-62m", "share_of_atoms": 0.75, "formation_energy_eV_per_atom": -3.648, "structure_is_from": "the Materials Project"}, {"formula": "SrF2", "space_group": "Fm-3m", "share_of_atoms": 0.25, "formation_energy_eV_per_atom": -4.24, "structure_is_from": "the Materials Project"}], "energy_above_that_mixture_meV_per_atom": 7}, "notes_on_the_results": {"notes": ["Through its 8 F, Sr shares edges with 4 Ce. Through its 8 F, Ce shares edges with 4 Sr. That count leaves out K.", "No moments survive from a start with parallel spins.", "The band gap is indirect, from Γ to the zone-boundary point k = (0, 0, 1). The least direct gap lies at Γ. Here k is in the reciprocal axes of the conventional cell."]}, "run_times": {"relaxation_and_ground_state": ["The learned potential PET-MAD, first guess at the structure, which DFT may not use (12 atoms): 11 s on 4 vCPUs (Intel Xeon).", "r²SCAN single point, 2 runs (12 atoms): 13 s (75 k-points, spin-polarised) and 14 s (200 k-points) on 4 vCPUs (Intel Xeon).", "r²SCAN relaxation (12 atoms, 75 k-points, 5 steps): 15 s on 4 vCPUs (Intel Xeon).", "r²SCAN single point with band energies, 2 runs (12 atoms, 75 k-points): 14 s (bands at 28 k-points) and 16 s (bands at 49 k-points) on 4 vCPUs (Intel Xeon).", "Together these used 5.5 vCPU-minutes."]}}